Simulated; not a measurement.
{"formula": "La2Mg4NiCu", "space_group": "Amm2", "property": "Bader charges", "method": {"name": "r²SCAN, with Bader's analysis of the density", "program": "our DFT code", "known_error": "In our tests on over 100 crystals, our DFT code's and VASP's mean charges of an element differed by 0.01 e in the median, and by about 0.3 e at most, in perchlorates, where our DFT code's match a calculation with all the electrons."}, "notes": ["Sites are numbered by element in the order of the structure's list, and are given only where an element's atoms differ by 0.05 e or more.", "A Bader charge is not an oxidation state: in a salt it's usually smaller, and in an alloy it also counts how the atoms share the space.", "Our own script averages the atoms' charges, and gives any maximum of the density on a bond between two like atoms of a non-metal or metalloid to those atoms.", "Electrons between the atoms, as in an electride, count as an atom's unless the density has a maximum there."], "structure": {"cell": {"a": 8.126, "b": 4.45, "c": 10.114}, "sites": [["La", "2a", 0, 0, 0], ["La", "2b", 0.5, 0, 0.1042], ["Mg", "4c", 0.1909, 0, 0.7071], ["Mg", "4c", 0.3005, 0, 0.3933], ["Ni", "2a", 0, 0, 0.265], ["Cu", "2b", 0.5, 0, 0.8185]], "relaxed_in": "r²SCAN", "starting_structure": "a calculated one from the Open Quantum Materials Database"}, "values": {"mean_charges_e": {"La": 1.02, "Mg": 0.91, "Ni": -2.99, "Cu": -2.68}, "charges_of_unlike_sites_e": {"Mg1": 1.04, "Mg2": 0.78}, "mean_basin_volumes_Å3": {"La": 27.5, "Mg": 13.0, "Ni": 38.5, "Cu": 37.2}}, "ground_state": {"method": "r²SCAN", "program": "our DFT code", "energy_above_hull_meV_per_atom": 0, "magnetic_order": "none"}, "run_times": {"this_property": ["Our DFT code, r²SCAN single point with Bader charges (8 atoms, 480 k-points): 48 s on 4 vCPUs (AMD EPYC)."]}}